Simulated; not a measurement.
{"formula": "BaSrAs4", "space_group": "Pm", "property": "phonon spectrum", "method": {"name": "harmonic phonons by finite displacements in r²SCAN+rVV10", "program": "The DFT code for the forces and phonopy 4.13 for the interpolation, with our own scripts for the force constants and sums", "known_error": "In our tests on crystals that r²SCAN makes metals without moments, the entropy at 298 K was typically 2% from the measured one and at worst 13% too low (13 crystals), the highest optical frequency at Γ, without any longitudinal shift, typically 4% and at worst 14% (14), and the zone's boundary wasn't tested."}, "notes": ["The force constants are from frozen waves at 8 distinct wavevectors, on a superlattice that is at least 7 Å across. The softest waves were calculated again with more k-points.", "The electrons are smeared by 0.15 eV, which weakens any anomaly that comes from the Fermi surface.", "On a superlattice under 10 Å across the displacements may be off by 5% or more, since it has few of the long waves on which they rest.", "The sums over the modes are given whether or not the crystal survives to each temperature, and leave out anharmonicity, thermal expansion and the electrons' part.", "The k-points can move a metal's low modes far: in our tests a denser mesh raised one by half in one metal, and made a large imaginary one real in another.", "An instability that the Fermi surface causes between the calculated wavevectors could be missed, as could a weak one to a uniform strain.", "The Debye temperature is that of a Debye spectrum with the same mean frequency, and can lie far from the usual one, which rests on the sound waves.", "The dispersion's lines are in the reciprocal axes of the conventional cell, and run from Γ up to the wave that doubles the primitive cell. A point with * is interpolated, which is least sure for the lowest branches, and can make a real mode imaginary. On a superlattice under 10 Å across, a low mode with * can be off by half or more, as one was in our test of HfVGe.", "Wavevectors q are in the reciprocal axes of the conventional cell."], "caution": "Some of these results are doubtful; see the notes after them.", "structure": {"cell": {"a": 4.727, "b": 3.887, "c": 8.944, "beta": 98.73}, "sites": [["Ba", "1a", 0, 0, 0], ["Sr", "1b", 0.194, 0.5, 0.4472], ["As", "1a", 0.4349, 0, 0.7348], ["As", "1a", 0.6603, 0, 0.3326], ["As", "1b", 0.5467, 0.5, 0.1527], ["As", "1b", 0.7519, 0.5, 0.6924]], "relaxed_in": "r²SCAN+rVV10", "starting_structure": "a calculated one from the Open Quantum Materials Database"}, "values": {"has_imaginary_modes": false, "highest_frequency_cm-1": 252, "optical_frequencies_at_gamma_cm-1": [63, 69, 78, 83, 88, 116, 119, 137, 141, 145, 166, 195, 200, 220, 247], "frequencies_at_zone_boundary_cm-1": {"q = (0, 0, 1/2)": [27, 38, 44, 50, 59, 60, 90, 91, 109, 118, 135, 143, 156, 167, 195, 199, 223, 246], "q = (1/2, 0, 1/2)": [34, 43, 61, 83, 84, 88, 92, 99, 108, 116, 131, 143, 147, 151, 194, 205, 226, 251], "q = (1/2, 0, 0)": [36, 45, 60, 81, 83, 83, 92, 99, 107, 114, 136, 142, 147, 153, 193, 205, 228, 252], "q = (0, 1/2, 1/2)": [66, 80, 82, 89, 96, 97, 109, 119, 124, 131, 133, 136, 140, 150, 205, 206, 209, 212], "q = (0, 1/2, 0)": [67, 76, 82, 86, 95, 106, 112, 118, 121, 126, 131, 131, 146, 152, 204, 206, 209, 212], "q = (1/2, 1/2, 0)": [68, 73, 81, 90, 96, 102, 105, 106, 117, 117, 134, 136, 150, 164, 202, 203, 206, 211], "q = (1/2, 1/2, 1/2)": [71, 78, 82, 88, 96, 97, 104, 106, 111, 115, 140, 142, 147, 163, 202, 204, 205, 210]}, "dispersion_cm-1": {"(ζ, 0, 0)": {"ζ = 0": [0, 0, 0, 63, 69, 78, 83, 88, 116, 119, 137, 141, 145, 166, 195, 200, 220, 247], "ζ = 1/8*": [15, 22, 32, 60, 69, 78, 85, 91, 115, 117, 135, 139, 146, 166, 195, 200, 221, 248], "ζ = 1/4*": [32, 42, 47, 62, 71, 79, 89, 103, 112, 112, 132, 138, 148, 164, 194, 202, 224, 250], "ζ = 3/8*": [39, 44, 56, 68, 76, 93, 93, 100, 104, 115, 133, 139, 147, 158, 193, 204, 226, 251], "ζ = 1/2": [36, 45, 60, 81, 83, 83, 92, 99, 107, 114, 136, 142, 147, 153, 193, 205, 228, 252]}, "(0, ζ, 0)": {"ζ = 0": [0, 0, 0, 63, 69, 78, 83, 88, 116, 119, 137, 141, 145, 166, 195, 200, 220, 247], "ζ = 1/8*": [18, 25, 46, 65, 71, 77, 88, 97, 117, 121, 135, 140, 143, 163, 198, 202, 217, 242], "ζ = 1/4*": [38, 51, 59, 80, 87, 90, 95, 109, 122, 125, 131, 138, 142, 155, 202, 206, 210, 231], "ζ = 3/8*": [58, 65, 75, 86, 94, 104, 110, 114, 122, 125, 129, 140, 145, 147, 204, 206, 209, 218], "ζ = 1/2": [67, 76, 82, 86, 95, 106, 112, 118, 121, 126, 131, 131, 146, 152, 204, 206, 209, 212]}, "(0, 0, ζ)": {"ζ = 0": [0, 0, 0, 63, 69, 78, 83, 88, 116, 119, 137, 141, 145, 166, 195, 200, 220, 247], "ζ = 1/8*": [8, 12, 16, 61, 67, 77, 84, 87, 114, 119, 136, 141, 147, 166, 195, 199, 220, 247], "ζ = 1/4*": [16, 23, 32, 56, 61, 75, 87, 88, 112, 119, 136, 142, 151, 167, 195, 199, 222, 247], "ζ = 3/8*": [23, 32, 43, 53, 54, 68, 89, 90, 110, 118, 135, 143, 155, 167, 195, 199, 223, 246], "ζ = 1/2": [27, 38, 44, 50, 59, 60, 90, 91, 109, 118, 135, 143, 156, 167, 195, 199, 223, 246]}}, "density_of_states": {"bin_width_cm-1": 20, "percent_of_modes": [0, 2, 7, 12, 14, 15, 14, 11, 2, 2, 15, 3, 2]}, "mean_frequency_cm-1": 127, "mean_frequency_by_element_cm-1": {"Ba": 93, "Sr": 116, "As": 139}, "debye_temperature_of_the_mean_frequency_K": 244, "widest_gap_cm-1": 26, "branch_groups": [{"branches": 14, "range_cm-1": [0, 167], "kinetic_energy_percent": {"As": 58, "Ba": 21, "Sr": 21}}, {"branches": 4, "range_cm-1": [193, 252], "kinetic_energy_percent": {"As": 98}}], "zero_point_energy_meV_per_atom": 23.7, "vibrational_free_energy_meV_per_atom": {"50 K": 23, "100 K": 17, "200 K": -8, "298 K": -44, "600 K": -200, "1000 K": -466}, "vibrational_entropy_J_per_K_mol_atoms": {"50 K": 5.8, "100 K": 16.1, "200 K": 30.8, "298 K": 40.2, "600 K": 57.3, "1000 K": 70.0}, "isochoric_heat_capacity_J_per_K_mol_atoms": {"50 K": 10.5, "100 K": 18.7, "200 K": 23.0, "298 K": 24.0, "600 K": 24.7, "1000 K": 24.9}, "isochoric_specific_heat_at_298_K_J_per_g_K": 0.275, "mean_on_site_force_constant_N_per_m": {"Ba": 78, "Sr": 76, "As": 100}, "rms_displacement_along_one_axis_at_298_K_Å": {"Ba": 0.102, "Sr": 0.103, "As": 0.109}, "rms_displacement_along_one_axis_at_0_K_Å": {"Ba": 0.039, "Sr": 0.044, "As": 0.046}, "rms_displacement_by_axis_at_298_K_Å": {"Ba": {"a": 0.106, "b": 0.091, "c": 0.109}, "Sr": {"a": 0.104, "b": 0.094, "c": 0.11}, "As": {"a": 0.108, "b": 0.095, "c": 0.121}}}, "ground_state": {"method": "r²SCAN+rVV10", "program": "dft", "energy_above_hull_meV_per_atom": 35, "magnetic_order": "none"}, "notes_on_the_results": {"notes": ["The zone's boundary is listed only where a wave doubles the cell. The softest mode there has 54% of its kinetic energy on As, 32% on Ba and 15% on Sr, and moves the atoms mostly along a.", "It's calculated as a metal, without LO–TO splitting, so if the real crystal has a gap, the top of each band of modes may be too low.", "The remaining notes are on the crystal's structure and ground state.", "The ground state's bands, in r²SCAN+rVV10, touch or overlap only slightly, and that functional can close a real gap."]}, "run_times": {"this_property": ["r²SCAN+rVV10 single point, 110 runs: from 12 s (6 atoms, 640 k-points) to 84 s (12 atoms, 672 k-points) on 16 vCPUs (AMD EPYC), summing to 68 min.", "phonopy, phonon spectrum and thermal properties from given force constants (6 atoms): 1 s on 4 vCPUs (AMD EPYC).", "phonopy, phonon density of states from given force constants (6 atoms): 2 s on 4 vCPUs (AMD EPYC).", "phonopy, phonon dispersion from given force constants (6 atoms): 1 s on 4 vCPUs (AMD EPYC).", "Together these used 18 vCPU-hours."]}}